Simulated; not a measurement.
{"formula": "SrCa(CO3)2", "space_group": "Pmc2_1", "property": "orbital make-up of the electronic states", "method": {"name": "r²SCAN, with Löwdin's projections of the states", "program": "our DFT code", "known_error": "In our tests on 61 crystals, our DFT code and VASP agreed within 0.05 eV on a centre and 1 point on a share nine times in ten, but another choice of orbitals often changes a share by 10 to 60% of itself, and typically moves a centre by 0.1 eV, or by 0.3 for an early metal's d and 0.7 for a metal's p."}, "notes": ["Our DFT code projects the states on free atoms' orbitals, made orthogonal by Löwdin's method, and our own script averages over energy, so counts and shares are approximate.", "A shell's centre is the mean energy of the middle 80% of its filled states, over all its element's atoms, and its marks are the means around their 10% and 90% points. Its count includes its share of the bonds, so a formally empty shell has one too.", "What a shell has below the lowest energy that is counted, as in the 2s bands of N, O and F, is left out, so its count can be short.", "Energies are from the valence-band top, and states are counted down to −12 eV. A shell may have gaps between its marks, so its centre is a mean and needn't be a level. Weight in a distant band can pull a mark far out, and the centre too.", "The shares of the highest filled and the lowest empty state are means over any states that are degenerate with them. Those within 0.3 eV can differ, since a flatter band nearby can outweigh that state.", "The rest of the states lies in shells that aren't named, such as most elements' outer s, or in no orbital, as between the atoms. At the lowest empty state it is so large that the named shells are a poor description. Most metals' empty p shells aren't projected on, so their neighbours' counts and shares take in part of that weight.", "The empty d shells of Sr and Ca are projected on for the shares, and not for the counts.", "The d shells of Sr and Ca are wide enough to take in part of the neighbours' states, so their weight in the filled states can be too high.", "The remaining notes are on the crystal's structure and ground state.", "The gap in r²SCAN is typically 20 to 30% too narrow, by our tests."], "structure": {"cell": {"a": 5.246, "b": 6.392, "c": 7.344}, "sites": [["Sr", "2a", 0, 0.1115, 0], ["Ca", "2b", 0.5, 0.4824, 0.2946], ["C", "2a", 0, 0.414, 0.5834], ["C", "2b", 0.5, 0.0384, 0.3222], ["O", "2a", 0, 0.2437, 0.6702], ["O", "2b", 0.5, 0.1503, 0.881], ["O", "4c", 0.211, 0.4922, 0.0409], ["O", "4c", 0.2884, 0.1373, 0.2967]], "relaxed_in": "r²SCAN", "starting_structure": "a calculated one from the Materials Project"}, "values": {"filled_shells": {"C 2p": {"electrons_per_atom": 1.4, "centre_eV": -5.92, "lower_mark_eV": -6.5, "upper_mark_eV": -5.4}, "O 2p": {"electrons_per_atom": 4.9, "centre_eV": -3.05, "lower_mark_eV": -6.9, "upper_mark_eV": -0.6}}, "shares_within_0.3_eV_of_the_valence_band_top_percent": {"O 2p": 97, "Ca 3d": 1, "Sr 4d": 1, "the rest": 1}, "shares_within_0.3_eV_of_the_conduction_band_bottom_percent": {"C 2p": 33, "Ca 3d": 22, "O 2p": 20, "Sr 4d": 6, "the rest": 19}, "shares_of_the_highest_filled_state_percent": {"O 2p": 99, "Ca 3d": 1, "the rest": 1}, "shares_of_the_lowest_empty_state_percent": {"Ca 3d": 22, "C 2p": 8, "O 2p": 5, "Sr 4d": 5, "the rest": 60}}, "ground_state": {"method": "r²SCAN", "program": "our DFT code", "energy_above_hull_meV_per_atom": 3, "magnetic_order": "none"}, "run_times": {"this_property": ["Our DFT code, r²SCAN single point with density of states, 2 runs (20 atoms, 80 k-points, 792-point k-mesh for the density of states): 26 to 49 s each on 16 vCPUs.", "Of these, the runs added for the analysis of the shells used 6.9 vCPU-minutes.", "Of these, the runs added for the analysis of the band edges used 13 vCPU-minutes."]}}